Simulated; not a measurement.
{"formula": "Pd3P2S8", "space_group": "P-3m1", "property": "relaxed structure and ground state", "method": {"name": "PBEsol", "program": "dft", "in_general": "The crystal is relaxed with density functional theory in a plane-wave PAW code, using PBEsol, a GGA functional, with spin. DFT starts from a learned potential's guess (PET-MAD or PET-OMat) where that lies near the starting structure, and from the starting structure too where the guess goes far. A few collinear magnetic orders are tried wherever a moment survives, and the relaxation keeps the starting symmetry unless such an order lowers it. All this is at 0 K, for perfectly ordered crystals, without zero-point energy, spin–orbit coupling, a Hubbard U or long-range dispersion forces."}, "values": {"volume_Å3_per_atom": 23.3, "density_g_per_cm3": 3.5, "formation_energy_eV_per_atom": -0.348, "band_gap_eV": 1.52, "least_direct_gap_eV": 1.65, "magnetic_order": "none"}, "structure": {"cell": {"a": 6.942, "c": 7.259}, "sites": [["Pd", "3e", 0.5, 0, 0], ["P", "2d", "1/3", "2/3", 0.3304], ["S", "2d", "1/3", "2/3", 0.5946], ["S", "6i", 0.1813, 0.8187, 0.1809]], "relaxed_in": "PBEsol", "starting_structure": "a measured one from the Crystallography Open Database", "before_relaxation": {"space_group": "P-3m1", "cell": {"a": 6.836, "c": 7.239}, "sites": [["Pd", "3e", 0.5, 0, 0], ["P", "2d", "1/3", "2/3", 0.3], ["S", "2d", "1/3", "2/3", 0.58], ["S", "6i", 0.174, 0.826, 0.177]]}}, "measured": ["Measured at an unlisted temperature: a = 6.836 Å and c = 7.239 Å (Bither et al., Journal of Solid State Chemistry 3, 300, 1971; COD 1527147). The relaxed volume is 3.4% larger. In the measured cell, the relaxed fractional coordinates put every atom within 0.22 Å of its measured place."], "notes_on_the_results": {"notes": ["Relaxed Pd₃P₂S₈: space group P-3m1, 13 atoms in the primitive cell, 23.30 Å³ per atom, 3.50 g/cm³", "Neighbours: Pd has 4 S at 2.33 Å [PdS₄ square, angles 86 to 94°]. P has 4 S (1 at 1.92 and 3 at 2.13 Å). S1 has 1 P at 1.92 Å. S2 has 1 P at 2.13 Å and 2 Pd at 2.33 Å. The shortest Pd–Pd distance is 3.47 Å.", "The strongest bonds, judged by their lengths, form layers, and the shortest contact between those is Pd–S at 3.56 Å.", "DFT ends in this structure both from the starting structure and from a learned potential's guess.", "Formation energy: −0.348 eV per atom, from fcc Pd (space group Fm-3m), black P (space group Cmce; measured enthalpies start from red P or else from white P, which lies higher) and orthorhombic S₈ (space group Fddd).", "Magnetism: no moments survive from a start with parallel spins.", "Band gap (PBEsol): 1.52 eV, indirect, from A to K. The least direct gap is 1.65 eV, at K."]}, "run_times": {"this_calculation": ["PBEsol single point, 2 runs (13 atoms, 48 k-points, spin-polarised): 6 to 10 s each on 4 vCPUs (AMD EPYC).", "PBEsol relaxation, 3 runs (13 atoms): from 6 s (3×3×3 k-mesh, 6 steps) to 10 s (48 k-points, 8 steps) on 4 vCPUs (AMD EPYC), summing to 22 s.", "PBEsol relaxation (13 atoms, 135 k-points, 2 steps): 6 s on 16 vCPUs (AMD EPYC).", "PBEsol single point with band energies, 2 runs (13 atoms, 48 k-points): 6 s (bands at 19 k-points) and 8 s (bands at 40 k-points) on 4 vCPUs (AMD EPYC).", "Together these used 5.1 vCPU-minutes."]}}